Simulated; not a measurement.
{"formula": "Tl2PtBr4Cl2", "space_group": "C2/m", "property": "orbital make-up of the electronic states", "method": {"name": "r²SCAN+rVV10, with Löwdin's projections of the states", "program": "our DFT code", "known_error": "In our tests on 61 crystals, our DFT code and VASP agreed within 0.05 eV on a centre and 1 point on a share nine times in ten, but another choice of orbitals often changes a share by 10 to 60% of itself, and typically moves a centre by 0.1 eV, or by 0.3 for an early metal's d and 0.7 for a metal's p."}, "notes": ["Our DFT code projects the states on free atoms' orbitals, made orthogonal by Löwdin's method, and our own script averages over energy, so counts and shares are approximate.", "A shell's centre is the mean energy of the middle 80% of its filled states, over all its element's atoms, and its marks are the means around their 10% and 90% points. Its count includes its share of the bonds, so a formally empty shell has one too.", "The shares of the highest filled and the lowest empty state are means over any states that are degenerate with them. Those within 0.3 eV can differ, since a flatter band nearby can outweigh that state.", "The rest of the states lies in shells that aren't named, such as most elements' outer s, or in no orbital, as between the atoms. Most metals' empty p shells aren't projected on, so their neighbours' counts and shares take in part of that weight.", "These states are calculated without spin–orbit coupling, which would split Br 4p, Pt 5d and Tl 6p.", "The remaining notes are on the crystal's structure and ground state.", "In our tests on compounds of Rh, Ir, Pd, Pt or Au with oxygen or a halogen, the gap in r²SCAN+rVV10 was typically 30 to 50% narrower than HSE06's, which may itself be too wide."], "structure": {"cell": {"a": 12.092, "b": 7.16, "c": 7.246, "beta": 126.54}, "sites": [["Tl", "4i", 0.2493, 0, 0.7323], ["Pt", "2a", 0, 0, 0], ["Br", "8j", 0.0156, 0.2438, 0.7742], ["Cl", "4i", 0.2389, 0, 0.2655]], "relaxed_in": "r²SCAN+rVV10", "starting_structure": "a calculated one from the Alexandria database"}, "values": {"filled_shells": {"Tl 6s": {"electrons_per_atom": 2.0, "centre_eV": -3.04, "lower_mark_eV": -4.8, "upper_mark_eV": -0.3}, "Tl 6p": {"electrons_per_atom": 0.8, "centre_eV": null, "lower_mark_eV": null, "upper_mark_eV": -0.7}, "Pt 5d": {"electrons_per_atom": 8.2, "centre_eV": -3.53, "lower_mark_eV": -5.0, "upper_mark_eV": -0.5}, "Br 4p": {"electrons_per_atom": 5.2, "centre_eV": -1.75, "lower_mark_eV": -4.6, "upper_mark_eV": -0.3}, "Cl 3p": {"electrons_per_atom": 5.4, "centre_eV": -2.13, "lower_mark_eV": -4.9, "upper_mark_eV": -0.6}}, "shares_within_0.3_eV_of_the_valence_band_top_percent": {"Br 4p": 61, "Tl 6s": 15, "Pt 5d": 13, "Cl 3p": 10, "Tl 6p": 1, "the rest": 1}, "shares_within_0.3_eV_of_the_conduction_band_bottom_percent": {"Br 4p": 45, "Pt 5d": 38, "Cl 3p": 9, "Tl 6p": 1, "the rest": 7}, "shares_of_the_highest_filled_state_percent": {"Br 4p": 50, "Tl 6s": 27, "Pt 5d": 16, "Cl 3p": 6, "the rest": 1}, "shares_of_the_lowest_empty_state_percent": {"Br 4p": 46, "Pt 5d": 40, "Cl 3p": 5, "Tl 6p": 2, "the rest": 8}}, "ground_state": {"method": "r²SCAN+rVV10", "program": "our DFT code", "energy_above_hull_meV_per_atom": 2, "magnetic_order": "none"}, "notes_on_the_results": {"notes": ["Part of Tl 6p lies far down, among the s bands, which pull its lower mark down to −14.6 eV, and can pull its centre too, which comes out at −4.52 eV, so neither is given as a value.", "Energies are from the valence-band top, and states are counted down to −12 eV, or −17 for Tl 6s, Tl 6p, Br 4p and Cl 3p. A shell may have gaps between its marks, so its centre is a mean and needn't be a level. Weight in a distant band can pull a mark far out, and the centre too."]}, "run_times": {"this_property": ["Our DFT code, r²SCAN+rVV10 single point with density of states (9 atoms, 5×5×5 k-mesh, 11×11×11 k-mesh for the density of states): 61 s on 16 vCPUs (Intel Xeon)."]}}